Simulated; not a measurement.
{"step": "Ni(tmeda)Cl2* + Zn(C2H5)2* → Ni(tmeda)Cl* + Zn(C2H5)2Cl*", "abbreviations": {"tmeda": "tetramethylethylenediamine, C6H16N2"}, "face": "Ni(111)", "about": "Part of a network of reactions for the thermal atomic layer deposition of Ni on itself. The slab was cut from the crystal at rev-vdW-DF2's lattice (a = 3.497 Å), and is 6.1 Å thick, with its lowest 50% of atoms held. It's a magnet in rev-vdW-DF2, with up to 0.7 μB on an atom, and the learned potentials that proposed its structures take no spin. In rev-vdW-DF2's tests of this slab with Cl, CO and an adatom, a finer k-mesh than the energies' moved an energy of adsorption by up to 0.01 eV (0.8%), a wider cell (where the site was the same) by 0.007 eV (0.4%), and more held layers by 0.01 eV (0.6%), where the percentages are of those energies' mean size. r²SCAN+rVV10 makes the clean slab a stronger magnet than rev-vdW-DF2 does (0.81 μB an atom against 0.65), and can stand apart on it: counted from CH₄ and H₂, it puts a C atom 0.48 eV higher, against at most 0.13 on the pure metals without spin.", "method": "Plane-wave PAW DFT in our DFT code. rev-vdW-DF2 made the structures and vibrations, from starts that learned potentials proposed, and r²SCAN+rVV10, optB88-vdW and RPBE are single points on those structures. optB88-vdW is close kin to rev-vdW-DF2, so their agreement shows little, and RPBE has no dispersion, so it binds large fragments too weakly. A star marks what is adsorbed. Each fragment is alone in its cell on a clean face, where a film that grows is crowded and rough. Energies are electronic, with no zero-point energy unless they say so. The slab is Ni100, with its lowest 50 atoms held, in a cell of 1.32 nm² by 25 Å, with a dipole correction. Its k-mesh is 2×2 shifted for structures and 2×2 shifted for energies, which are extrapolated from a Gaussian smearing of 0.2 eV. Each energy had a search for lower electronic states. rev-vdW-DF2's also tested for a magnet, and the other methods have spin only where it found one. Reactants and products are each at their lowest found, and apart, from runs that aren't among those timed here. For a metal complex that any cycle doses, a whole silane, H2, O2, O3 and N2O, that is only among the forms in which it lands from the gas.", "search": "The learned potential PET-MAD began 36 scans and 80 guesses with the bonds half made, and refined the lowest.", "known_errors": ["Against 9 binding energies of H, O and small molecules on Ru, Rh and Ir, derived from measurements, the mean absolute error was 0.33 eV (29% of the mean size) in rev-vdW-DF2, 0.49 (43%) in r²SCAN+rVV10, 0.33 (29%) in optB88-vdW and 0.29 (25%) in RPBE. In rev-vdW-DF2, all of them were too strong. RPBE's error is mostly that of NH₃ and two alkanes, which it binds too weakly or not at all. In rev-vdW-DF2, 7 differences between them of over 0.2 eV (0.61 on average) were 25% off, and 100% had the right sign. So rev-vdW-DF2 missed our pass mark (0.2 eV and 25%, with differences under 50% off and 85% right in sign). Trends between faces are barely tested. No measured case had a halogen, a precursor or a large ligand, or was on Mo or a compound.", "In all 26 whole reactions that were checked against tabulated enthalpies (of metal halides, carbonyls and RuO₄), all four methods put the way from the gaseous precursor to the film too far uphill, by a mean 1.6 to 1.9 eV a molecule (47% to 57% of the mean size). Their spread doesn't show this error, and how it's shared among the steps is unknown.", "A random 162 steps were searched again on PET-MAD alone, about three times as hard and from another seed. In rev-vdW-DF2 its top was over 0.1 eV lower (about 14% of a typical barrier) in 24, and that much higher in 11. Only 10 of the lower ones were converged saddles that lead to the products, and those were at most 0.5 eV lower.", "As a test of the program alone, VASP made r²SCAN+rVV10 single points on the same structures for 1099 steps of smaller fragments without spin. Its barriers differed from our DFT code's by a mean 0.004 eV (0.6% of their mean size), and by at most 0.03."], "outcome": "Its barrier is unknown, which doesn't show that the step is slow. The search with the potential found no path from these reactants to these products.", "notes": ["Zn(C2H5)2Cl* has no energy, as it relaxed to Zn(C2H5)* + C2H5* + Cl*.", "Ni(tmeda)Cl2* is taken as it lands from the gas, with no full bond from its Ni to the slab. A form with one may be much lower, and may be the one in which it lands on another face.", "Whatever has over nine atoms other than H is in a wider cell than the rest. Each energy is taken against its own cell's clean slab."], "run_times": ["a search for a fragment's poses with the learned potential PET-MAD (127 atoms): 1,421 s on 16 vCPUs (Intel Xeon).", "a search for a step's saddles with the learned potential PET-MAD (142 atoms): 4,106 s on 16 vCPUs (AMD EPYC)."]}